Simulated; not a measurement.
{"subject": "Segregation of B in place of Si, at charge 0, to the Σ3 (111)[1-10] symmetric tilt boundary of Si (diamond)", "series": ["Guests in place of Si at the Σ3 (111)[1-10] symmetric tilt boundary of Si (diamond), in which the guest or its charge changes", "B in place of Si, at charge 0, at the grain boundaries of Si (diamond), in which the boundary changes"], "method": "Plane-wave PAW r²SCAN, at a cutoff of 300 eV, with no spin–orbit coupling, zero-point energy or entropy. The periodic cell has 180 sites and one guest for every 1.16 nm² of the boundary, 11.5 Å from its images. Its size is fixed, and its second boundary is 15.7 Å away. The learned potential PET-MAD proposed forms at the boundary from 14 starts. r²SCAN relaxed 2 of those forms, mostly the likeliest to be lowest, and then 6 distortions of its lowest. The perfect crystal, in a cell of 216 sites, was searched likewise. Throughout, the perfect crystal included, the guest replaces one Si atom. It may prefer another sort of site, which isn't compared here. A guest beside a vacancy wasn't tried, and a large one may lie lower there. Relaxations ran to 0.015 eV/Å, looser than the program's default, on 4 k-points with a Gaussian smearing of 0.01 eV. Each energy is a single point, with a search for lower electronic states, extrapolated to no smearing. The other cells' meshes are about as dense. The other methods are such single points on r²SCAN's lowest structures, scaled to their own volume of Si: HSE06 (300 eV, lengths × 0.999), DD-PBE0 (300 eV, lengths × 1.0024) and PBEsol (300 eV, lengths × 0.9978). DD-PBE0 is the dielectric-dependent hybrid, with 8.5% of exact exchange, from r²SCAN's ε∞ of the crystal. The hybrids' search is the program's lighter one, without its test of stability. Levels are one-electron energies, averaged over the k-points and counted from the perfect crystal's valence edge in the same method. Up to four near the gap are listed, if they lie in it or have a fifth of their weight near the guest. Neighbours are an element's atoms up to 1.25 times as far as its nearest. A segregation energy is a form's energy less that of the guest's lowest form in the perfect crystal, so a negative one means that the boundary binds it. For that, the perfect crystal's form was copied to places in the middle of a grain of the same cell and relaxed there, and their mean is the zero. The other methods take one copy, and are corrected by how far that lies from the mean in r²SCAN. Whether the guest would dissolve or precipitate isn't tested.", "known_errors": "In our tests on 11 cases in semiconductors, twice the area moved the lowest segregation energy by 0.02 eV on average (5% of the mean size, and at most 0.15 eV). Harder searches on other potentials found a form over 0.05 eV lower, in the bulk or at the boundary, in none of 20 random cases.", "lab_check": "Too few measurements could be compared to pass or fail our segregation energies in semiconductors. The mean error of r²SCAN was 0.62 eV for 3 enthalpies in polycrystalline Si (52% of their size, with all of ours too weakly bound). The median of three of our higher-energy boundaries stood for a polycrystal.", "clean_boundary": {"method": "r²SCAN", "crystal": "diamond", "sigma": 3, "disorientation_deg": 60.0, "energy_J_m2": 0.018, "excess_volume_A": 0.02, "roomiest_hole_radius_A": 2.52, "roomiest_hole_radius_in_the_bulk_A": 2.36, "repeat_in_coincidence_cells": 1, "found_by": "A search of 1,403 trials on interatomic potentials, ranked by the learned PET-MAD, varied the grains' slide, the boundary's number of atoms and its repeat, at the crystal's composition. r²SCAN relaxed the lowest candidates, and this is the lowest of those that ended soundly, or the simplest that ties with it."}, "gap_of_the_perfect_crystal_eV": {"r²SCAN": 0.77, "HSE06": 1.13, "DD-PBE0": 0.99, "PBEsol": 0.47}, "doubts": ["Some of these results are doubtful; see the notes after them."], "in_the_perfect_crystal": [{"form": "in place of Si", "note": "An electron or hole lies mostly in the host's states.", "r²SCAN": {"site_without_the_guest": {"neighbours": "4 Si at a mean 2.36 Å", "Voronoi_volume_A3": 20.2}, "guest_to_neighbours_A": {"Si": [2.08, 2.08, 2.08, 2.08]}, "guest_Voronoi_volume_A3": 14.9, "largest_move_of_the_host_A": 0.27, "guest_Bader_charge_e": -1.44, "levels": []}}], "in_a_grains_middle": [{"form": "in place of Si", "note": "An electron or hole lies mostly in the host's states.", "r²SCAN": {"site_without_the_guest": {"neighbours": "4 Si at a mean 2.36 Å", "Voronoi_volume_A3": 20.2}, "guest_to_neighbours_A": {"Si": [2.08, 2.1, 2.1, 2.1]}, "guest_Voronoi_volume_A3": 15.0, "largest_move_of_the_host_A": 0.28, "guest_Bader_charge_e": -1.32, "levels": [], "copies_from_their_mean_eV": [0.0, 0.0, 0.0, 0.0, 0.0, 0.0]}, "HSE06": {"levels": []}}], "at_the_boundary": [{"form": "in place of Si, 2.0 Å from the plane (the tightest site)", "such_places_per_nm2": 15.58, "note": "An electron or hole lies mostly in the host's states.", "r²SCAN": {"site_without_the_guest": {"neighbours": "4 Si at a mean 2.36 Å", "Voronoi_volume_A3": 20.0}, "guest_to_neighbours_A": {"Si": [2.08, 2.1, 2.1, 2.1]}, "guest_Voronoi_volume_A3": 14.9, "largest_move_of_the_host_A": 0.28, "guest_Bader_charge_e": -1.31, "levels": [], "segregation_energy_eV": 0.0}, "HSE06": {"levels": []}}, {"form": "in place of Si, 1.2 Å from the plane (the roomiest site)", "such_places_per_nm2": 15.58, "note": "An electron or hole lies mostly in the host's states.", "r²SCAN": {"site_without_the_guest": {"neighbours": "4 Si at a mean 2.37 Å", "Voronoi_volume_A3": 20.5}, "guest_to_neighbours_A": {"Si": [2.09, 2.09, 2.1, 2.1]}, "guest_Voronoi_volume_A3": 15.2, "largest_move_of_the_host_A": 0.28, "guest_Bader_charge_e": -1.26, "levels": [], "segregation_energy_eV": 0.03}}], "lowest_form": {"segregation_energy_eV": {"r²SCAN": 0.0, "HSE06": -0.01, "DD-PBE0": 0.0, "PBEsol": 0.0}, "agreement": "In r²SCAN, HSE06, DD-PBE0 and PBEsol the value is within 0.05 eV of zero."}, "structure": {"about": "The lowest form at the boundary, relaxed in r²SCAN, in Å, from the guest outwards. The boundary is normal to z.", "cell": [[11.549, 0.0, 0.0], [5.774, 10.002, 0.0], [0.0, 0.0, 31.471]], "atoms": "B 0.00 0.00 0.00; Si -0.01 -0.01 -2.08; Si 1.71 -0.99 0.70; Si -0.01 1.98 0.70; Si -1.72 -0.99 0.70; Si 1.87 1.08 -3.07; Si -1.88 1.08 -3.07; Si 0.00 -2.17 -3.07; Si 1.89 -1.10 3.09; Si -0.01 2.19 3.09; Si -1.91 -1.10 3.09; Si 1.88 3.30 0.01; Si 3.79 -0.02 0.01; Si 1.91 -3.28 0.01; Si -1.89 3.29 0.01; Si -1.91 -3.28 0.01; Si -3.80 -0.02 0.01; Si -0.01 0.00 3.96; Si 1.92 3.32 -2.34; Si 3.84 0.00 -2.34; Si -1.93 3.32 -2.34; Si 3.84 2.22 0.77; Si 1.91 -3.34 -2.34; Si -3.85 0.00 -2.34; Si -1.92 -3.34 -2.34; Si -0.01 -4.44 0.77; Si -3.85 2.22 0.77; Si 0.00 4.43 -3.13; Si 3.84 -2.22 -3.13; Si -3.85 -2.22 -3.13; Si 3.84 2.22 3.14; Si -0.01 -4.45 3.14; Si -3.86 2.22 3.14; Si 3.83 -0.01 3.92; Si 1.90 3.32 3.92; Si 1.92 -3.32 3.92; Si -1.93 -3.31 3.92; Si -1.92 3.32 3.92; Si -3.84 -0.01 3.92; Si 1.90 1.10 -5.44; Si -1.91 1.09 -5.44; Si -0.01 -2.21 -5.44; Si -3.85 -4.45 0.78; Si -5.78 -1.11 0.78; Si -0.01 0.00 6.31; Si -0.01 2.21 -6.26; Si 1.91 -1.12 -6.26; Si -1.93 -1.12 -6.26; Si 3.84 4.44 -3.13; Si 5.77 1.10 -3.13; Si 5.77 3.33 0.00; Si -5.78 -3.34 0.00; Si -3.86 -4.45 3.15; Si -5.78 -1.11 3.15; Si -0.01 4.44 -5.48; Si 3.84 -2.23 -5.48; Si -3.85 -2.23 -5.48; Si 5.77 3.33 -2.35; Si -5.78 -3.34 -2.35; Si 3.83 0.00 6.28; Si 1.91 3.33 6.28; Si 1.91 -3.33 6.28; Si -1.93 3.33 6.28; Si -1.93 -3.33 6.28; Si -3.85 0.00 6.28; Si 1.92 1.11 7.08; Si -0.01 -2.22 7.08; Si -1.93 1.11 7.08; Si 3.83 2.21 -6.25; Si -3.84 2.21 -6.25; Si -0.01 -4.44 -6.25; Si 5.77 3.33 3.94; Si -5.78 -3.33 3.94; Si 3.84 4.44 -5.48; Si 5.77 1.10 -5.48; Si 3.84 -2.22 7.08; Si -0.01 4.44 7.08; Si -3.86 -2.22 7.08; Si -5.78 -1.12 -6.27; Si -3.86 -4.45 -6.27; Si -0.01 2.21 -8.62; Si 1.92 -1.12 -8.62; Si -1.93 -1.12 -8.62; Si -7.71 -4.45 0.78; Si 5.76 3.33 6.29; Si -5.78 -3.33 6.30; Si 5.77 1.11 7.07; Si 3.84 4.45 7.07; Si -0.01 -0.01 -9.42; Si 7.70 4.44 -3.13; Si -7.71 -4.45 3.15; Si 3.84 2.21 -8.61; Si -3.85 2.21 -8.61; Si -0.01 -4.45 -8.61; Si 1.92 1.11 9.44; Si -0.01 -2.23 9.44; Si -1.94 1.11 9.44; Si 1.92 3.32 -9.41; Si 3.84 -0.01 -9.41; Si -1.93 3.32 -9.41; Si 1.92 -3.34 -9.41; Si -3.85 -0.01 -9.41; Si -1.93 -3.34 -9.41; Si 3.84 -2.22 9.44; Si -0.01 4.44 9.44; Si -3.86 -2.22 9.44; Si 7.69 4.44 -5.48; Si -5.78 -1.12 -8.63; Si -3.86 -4.45 -8.63; Si 1.92 -1.11 10.23; Si -0.01 2.22 10.23; Si -1.93 -1.11 10.23; Si -7.70 -4.45 -6.27; Si 5.76 1.11 9.43; Si 3.84 4.44 9.43; Si 3.84 2.22 10.22; Si -0.01 -4.45 10.22; Si -3.86 2.22 10.23; Si 7.70 4.45 7.07; Si 5.77 3.33 -9.39; Si -5.78 -3.34 -9.42; Si -0.01 -0.01 -11.77; Si -3.86 -4.45 10.23; Si -5.78 -1.11 10.23; Si 1.92 3.33 -11.77; Si 3.84 -0.01 -11.77; Si -1.93 3.33 -11.77; Si 1.92 -3.34 -11.77; Si -3.86 -0.01 -11.77; Si -1.93 -3.34 -11.77; Si -7.71 -4.45 -8.63; Si 1.92 1.10 -12.56; Si -1.93 1.10 -12.56; Si -0.01 -2.23 -12.56; Si 1.92 -1.11 12.59; Si -0.01 2.22 12.59; Si -1.93 -1.11 12.59; Si 7.69 4.44 9.43; Si -0.01 4.44 -12.56; Si 3.84 -2.23 -12.56; Si -3.86 -2.23 -12.56; Si 3.84 2.22 12.59; Si -0.01 -4.45 12.59; Si -3.86 2.22 12.59; Si -0.01 0.00 13.38; Si 5.77 3.33 -11.76; Si -5.78 -3.34 -11.77; Si -7.71 -4.45 10.23; Si 3.84 4.44 -12.56; Si 5.77 1.11 -12.56; Si -3.86 -4.45 12.59; Si -5.78 -1.11 12.59; Si 3.84 0.00 13.38; Si 1.92 3.33 13.38; Si 1.92 -3.34 13.38; Si -1.93 3.33 13.38; Si -1.93 -3.34 13.38; Si -3.86 0.00 13.38; Si 5.77 3.33 13.38; Si -5.78 -3.34 13.38; Si 1.92 1.11 -14.94; Si -0.01 -2.23 -14.94; Si -1.93 1.11 -14.94; Si 7.69 4.44 -12.56; Si -7.71 -4.45 12.59; Si 3.84 -2.23 -14.94; Si -0.01 4.44 -14.94; Si -3.86 -2.23 -14.94; Si -0.01 0.00 -15.74; Si 5.77 1.11 -14.94; Si 3.84 4.44 -14.94; Si 3.84 0.00 -15.74; Si 1.92 3.33 -15.74; Si 1.91 -3.34 -15.74; Si -1.94 3.33 -15.74; Si -1.93 -3.34 -15.74; Si -3.86 0.00 -15.74; Si 5.76 3.33 -15.73; Si -5.78 -3.34 15.74; Si 7.69 4.44 -14.94"}, "notes_on_the_results": {"doubts": ["In r²SCAN, in the perfect crystal, an electron or hole lies mostly in the host's states and not at the guest, so the energy depends on the cell's size and k-points.", "In r²SCAN, HSE06, DD-PBE0 and PBEsol, in a grain's middle and at the boundary, an electron or hole lies mostly in the host's states and not at the guest, so the energy depends on the cell's size and k-points.", "In DD-PBE0, in a grain's middle and at the boundary, the program questioned a state or an energy (uneven_filling)."]}, "run_times": ["relaxations with the learned potential PET-MAD, which propose the guest's sites, 2 runs (180 to 216 atoms): 52 to 53 s each on 16 vCPUs (AMD EPYC).", "r²SCAN relaxation, 20 runs (180 to 216 atoms): 51 to 2,497 s each on 8 vCPUs (AMD EPYC, AMD EPYC 9755, Intel Xeon).", "r²SCAN relaxation, in which at least one calculation stopped for want of memory: 461 s on 8 vCPUs (AMD EPYC).", "r²SCAN relaxation (216 atoms): 30 s on one H200.", "r²SCAN single point, with a search for lower electronic states, in the DFT code, 11 runs (180 to 216 atoms): 212 to 1,115 s each on 8 vCPUs (AMD EPYC, AMD EPYC 9755, Intel Xeon).", "r²SCAN band edges of the perfect crystal (2 atoms): 3 s on 16 vCPUs (AMD EPYC).", "HSE06 stresses of the perfect crystal, for its lattice, in the DFT code (2 atoms): 7 s on 16 vCPUs (AMD EPYC).", "HSE06 single point, with a search for lower electronic states, in the DFT code, 3 runs (180 atoms): 22 to 23 s each on one H100.", "HSE06 band edges of the perfect crystal (2 atoms): 5 s on 16 vCPUs (AMD EPYC).", "r²SCAN electronic permittivity of the perfect crystal (2 atoms): 3 s on 16 vCPUs (AMD EPYC).", "DD-PBE0 stresses of the perfect crystal, for its lattice, in the DFT code (2 atoms): 12 s on 16 vCPUs (AMD EPYC).", "DD-PBE0 single point, with a search for lower electronic states, in the DFT code, 3 runs (180 atoms): 21 to 25 s each on one H100.", "DD-PBE0 band edges of the perfect crystal (2 atoms): 5 s on 16 vCPUs (AMD EPYC).", "PBEsol stresses of the perfect crystal, for its lattice, in the DFT code (2 atoms): 3 s on 16 vCPUs (AMD EPYC).", "PBEsol single point, with a search for lower electronic states, in the DFT code, 3 runs (180 atoms): 206 to 379 s each on 8 vCPUs (AMD EPYC, Intel Xeon).", "PBEsol band edges of the perfect crystal (2 atoms): 3 s on 16 vCPUs (AMD EPYC)."]}